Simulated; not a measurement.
{"material": "amorphous C₆₁B₃₉ at 3.122 g/cm³", "nominal_atomic_percent": {"B": 39.0, "C": 61.0}, "how_its_cells_were_made": "Learned potentials (NEPs) cooled 6 melts of about 100 atoms (starting temperature 4600 to 5000 K) at 10 to 44 K/ps, at the stated density. Of several coolings of each, the amorphous one of lowest energy was annealed by the learned potential PET-MAD. The amorphous ones were 6 from NEP89. VASP, in r²SCAN+rVV10 without spin, then relaxed each glass's atoms at 0 K. Springs hindered gas molecules from forming while it was hot. The density is an input. So fast a quench leaves far more dangling bonds than a real film has, and the composition may really crystallise or unmix.", "cell": "Number 3 of 6. One cell's values scatter about the glass's.", "atoms_in_the_cell": {"B": 38, "C": 60}, "structure": {"method": "A learned potential's quench, last relaxed in r²SCAN+rVV10 by our DFT code.", "cubic_cell_side_angstrom": 8.443, "positions_angstrom": {"B": [[0.92, 1.09, 0.74], [5.81, 7.98, 7.15], [8.38, 5.99, 6.72], [0.38, 3.05, 2.35], [4.51, 0.46, 8.14], [1.47, 6.76, 4.0], [5.7, 0.25, 3.68], [5.33, 1.18, 6.65], [0.75, 4.8, 2.61], [8.3, 6.68, 1.55], [1.14, 5.87, 0.95], [6.11, 7.13, 1.37], [1.24, 2.54, 6.28], [6.76, 1.96, 6.07], [6.14, 2.76, 3.8], [4.42, 8.39, 1.4], [8.22, 1.36, 8.0], [5.02, 4.1, 4.4], [8.02, 0.56, 6.62], [7.95, 0.91, 3.63], [2.78, 2.27, 7.28], [2.54, 6.23, 0.02], [6.33, 5.39, 6.6], [6.23, 6.42, 5.03], [2.36, 4.08, 4.32], [4.92, 7.22, 8.41], [4.99, 2.43, 8.3], [4.64, 6.77, 3.47], [4.94, 3.35, 2.81], [3.32, 4.65, 7.88], [1.1, 2.32, 8.07], [1.15, 1.45, 2.41], [1.9, 7.57, 7.65], [0.33, 3.66, 3.92], [1.66, 2.66, 1.24], [0.79, 4.1, 0.82], [2.97, 0.24, 6.18], [7.72, 2.97, 7.63]], "C": [[3.46, 1.52, 3.33], [2.99, 0.7, 7.71], [6.58, 7.98, 4.81], [2.17, 8.13, 3.92], [1.01, 4.76, 6.82], [1.53, 1.9, 4.86], [3.85, 4.31, 2.16], [4.18, 1.18, 5.65], [6.06, 2.75, 7.26], [4.3, 0.64, 4.26], [7.32, 3.03, 1.68], [6.7, 1.62, 1.65], [6.68, 3.26, 5.16], [7.21, 5.98, 7.84], [5.17, 1.5, 1.11], [7.67, 3.86, 0.5], [4.59, 5.27, 1.35], [3.64, 3.19, 8.34], [6.56, 5.17, 2.81], [2.11, 5.95, 2.81], [2.37, 0.56, 2.77], [3.5, 4.91, 6.3], [0.17, 3.62, 6.45], [6.97, 5.08, 0.42], [4.06, 6.23, 6.14], [1.64, 4.91, 8.16], [5.24, 7.73, 2.46], [4.37, 3.84, 5.76], [1.76, 0.48, 5.16], [1.89, 6.45, 5.47], [2.05, 0.17, 0.33], [7.71, 5.63, 5.29], [3.22, 3.03, 1.34], [5.52, 5.54, 3.9], [2.78, 2.57, 4.43], [2.86, 4.82, 3.1], [7.94, 4.09, 5.13], [2.31, 6.74, 1.63], [3.2, 7.16, 5.64], [0.93, 7.16, 6.48], [8.05, 7.98, 4.41], [4.08, 5.95, 0.28], [8.26, 6.5, 4.13], [6.6, 0.39, 6.04], [3.57, 2.54, 5.74], [6.6, 1.36, 3.11], [2.08, 4.99, 5.72], [7.96, 5.87, 2.86], [6.71, 7.3, 8.25], [3.62, 7.69, 4.27], [7.71, 0.79, 0.94], [4.18, 2.14, 2.13], [6.49, 3.73, 2.61], [5.8, 3.9, 6.31], [0.48, 2.05, 3.79], [5.35, 6.59, 6.47], [0.48, 8.34, 5.63], [2.77, 8.15, 1.56], [6.02, 5.57, 1.48], [7.47, 7.8, 0.93]]}}, "density": {"method": "It's an input.", "g_per_cm3": 3.12}, "pressure": {"method": "The static pressure at that density, in r²SCAN+rVV10 by our DFT code.", "known_error": "It was within 1.5 GPa of VASP's in 19 films. It depends on the quench, and isn't a prediction of a deposited film's stress.", "caution": "Some of these results are doubtful; see the notes after them.", "gpa": 29.2, "notes_on_the_results": {"caution": ["At this density the quenched network is strongly compressed, so the values below aren't those of a film that is free of stress."]}}, "thermal_conductivity": {"method": "Calculated by the harmonic theory of Allen and Feldman, in r²SCAN+rVV10 without spin, by our plane-wave PAW DFT code. That relaxed the cell's atoms again at its volume, to 0.003 eV/Å, and found its force constants by perturbation theory, at 500 eV and the k-point (¼, ¼, ¼). They were interpolated to 4×4×4 wavevectors. The long-ranged forces of the Born charges are left out in this cell, where the filled and empty levels at that k-point, which may be a defect's, lie within 0.5 eV, and the levels there are smeared by 0.05 eV. A mode's diffusivity sums its couplings to the others by the heat flux, and we gave that sum's delta function a Gaussian's standard deviation of 2.8 meV, which is four spacings of the lower half of the modes. The modes have Bose–Einstein statistics, and the structure is frozen at every temperature. Anharmonicity, the long free paths of sound waves, any electrons' heat and a film's interfaces are left out.", "known_error": "It failed its check, and can read far too low. For 17 films of silicon nitride, silicon and carbon at room temperature, it gave a median 0.7 of the measured value, and 0.4 to 1.0 for eight in ten. It told them apart no better than one constant does. Hydrogenated silicon came out at a third of the measured value, and a bulk diamond-like carbon at under a tenth. Three carbon films read 0.8 to 1.5 at room temperature, and 0.4 to 0.9 at 100 K.", "cautions": ["Some of these results are doubtful; see the notes after them."], "at_300_k_w_per_m_k": 2.17, "along_x_y_and_z_at_300_k_w_per_m_k": [2.0, 2.28, 2.22], "by_temperature_w_per_m_k": {"100 K": 0.467, "150 K": 0.924, "200 K": 1.39, "250 K": 1.81, "300 K": 2.17, "400 K": 2.68, "500 K": 3.02, "600 K": 3.24}, "notes_on_the_results": {"cautions": ["In this cell, halving or doubling the Gaussian changes the value at 300 K by 13%.", "In this cell, halving or doubling the Gaussian changes the value at 100 K by 42%."]}}, "run_times": ["r²SCAN+rVV10 relaxation, perturbation theory and Allen–Feldman sums in our DFT code (98 atoms): 236 s on 16 vCPUs (AMD EPYC)."]}